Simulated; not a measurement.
{"formula": "Ce2Zr2O7", "space_group": "Fd-3m", "property": "orbital make-up of the electronic states", "method": {"name": "r²SCAN+U (U = 1 eV on Ce), with Löwdin's projections of the states", "program": "dft", "known_error": "We haven't tested it with a U on an f shell, and without a U another choice of orbitals often changes a share by 10 to 60% of itself, and typically moves a centre by 0.1 eV, or by 0.3 for an early metal's d and 0.7 for a metal's p."}, "notes": ["The DFT code projects the states on free atoms' orbitals, made orthogonal by Löwdin's method, and our own script averages over energy, so counts and shares are approximate.", "A shell's centre is the mean energy of the middle 80% of its filled states, over all its element's atoms, and its marks are the means around their 10% and 90% points. Its count includes its share of the bonds, so a formally empty shell has one too.", "What a shell has below the lowest energy that is counted, as in the 2s bands of N, O and F, is left out, so its count can be short.", "Energies are from the valence-band top, and states are counted down to −12 eV. A shell may have gaps between its marks, so its centre is a mean and needn't be a level. Weight in a distant band can pull a mark far out, and the centre too.", "The U lowers the filled states of the shell that it acts on and raises the empty ones, so these figures depend on its size.", "The shares of the highest filled and the lowest empty state are means over any states that are degenerate with them. Those within 0.3 eV can differ, since a flatter band nearby can outweigh that state.", "The rest of the states lies in shells that aren't named, such as most elements' outer s, or in no orbital, as between the atoms. Most metals' empty p shells aren't projected on, so their neighbours' counts and shares take in part of that weight.", "The d shell of Ce is wide enough to take in part of the neighbours' states, so its weight in the filled states can be too high.", "These states are calculated without spin–orbit coupling, which would split Ce 4f.", "The remaining notes are on the crystal's structure and ground state.", "In our tests on UO₂, CeO₂ and CeF₃, the gap in r²SCAN+U was about 1 to 3 eV too narrow (against the measured gaps in Chen and Kaltsoyannis, J. Phys. Chem. C 126, 11426, 2022; Lukens et al., Chemical Science, 2023; and Itoh et al., Journal of Luminescence, 2009).", "r²SCAN+U can choose the wrong magnetic order, or give one to a crystal that really has none."], "caution": "The crystal's structure or ground state is in some doubt; see the notes after the results.", "values": {"filled_shells": {"Ce 5d": {"electrons_per_atom": 1.1, "centre_eV": -4.92, "lower_mark_eV": -5.9, "upper_mark_eV": -3.5}, "Ce 4f": {"electrons_per_atom": 1.2, "centre_eV": -0.42, "lower_mark_eV": -3.8, "upper_mark_eV": 0.0}, "Zr 4d": {"electrons_per_atom": 1.7, "centre_eV": -5.3, "lower_mark_eV": -6.1, "upper_mark_eV": -3.8}, "O 2p": {"electrons_per_atom": 4.9, "centre_eV": -4.29, "lower_mark_eV": -5.8, "upper_mark_eV": -3.0}}, "shares_within_0.3_eV_of_the_valence_band_top_percent": {"Ce 4f": 98, "O 2p": 1, "Zr 4d": 1}, "shares_within_0.3_eV_of_the_conduction_band_bottom_percent": {"Ce 4f": 85, "Zr 4d": 5, "Ce 5d": 5, "O 2p": 2, "the rest": 2}, "shares_of_the_highest_filled_state_percent": {"Ce 4f": 98, "O 2p": 2}, "shares_of_the_lowest_empty_state_percent": {"Zr 4d": 56, "O 2p": 19, "Ce 5d": 1, "the rest": 24}, "other_spins_edge_below_the_valence_band_top_eV": 2.61, "other_spins_edge_above_the_conduction_band_bottom_eV": 0.03, "top_and_bottom_have_opposite_spins": false}, "structure": {"origin_choice": 2, "cell": {"a": 10.756}, "sites": [["Ce", "16c", 0, 0, 0], ["Zr", "16d", 0.5, 0.5, 0.5], ["O", "8a", 0.125, 0.125, 0.125], ["O", "48f", 0.4171, 0.125, 0.125]], "relaxed_in": "r²SCAN+U (U = 1 eV on Ce)", "starting_structure": "a calculated one from the Materials Project"}, "ground_state": {"method": "r²SCAN+U", "program": "dft", "energy_above_hull_meV_per_atom": 0, "magnetic_order": "ferromagnetic", "kind_of_order_is_decided_in_this_method": false}, "notes_on_the_results": {"notes": ["The remaining notes are on the crystal's structure and ground state.", "The magnetic order is undecided, since the lowest states are too close to rank with confidence.", "An order of the f orbitals shifts atoms by up to 0.01 Å, which is averaged out in the structure that is given.", "The electrons with a U may settle in several states, and this is the lowest that a search found in this cell."]}, "run_times": {"this_property": ["r²SCAN+U single point with density of states (22 atoms, 5×5×5 k-mesh, 11×11×11 k-mesh for the density of states, spin-polarised): 1.7 min on 16 vCPUs (AMD EPYC)."]}}